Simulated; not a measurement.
{"step": "(CH3)2NNH2* → N(CH3)2* + NH2*", "covered_by": "hfac*, 2 in the cell, or 1.3 a nm²", "abbreviations": {"hfac": "hexafluoroacetylacetonate, C5HO2F6"}, "face": "Rh(111)", "about": "Part of a network of reactions for the thermal atomic layer deposition of Rh on itself. The slab was cut from the crystal at rev-vdW-DF2's lattice (a = 3.811 Å), and is 6.6 Å thick, with its lowest 50% of atoms held. In rev-vdW-DF2's tests of this slab with Cl, CO and an adatom, a finer k-mesh than the energies' moved an energy of adsorption by up to 0.01 eV (0.6%), a wider cell (where the site was the same) by 0.04 eV (2.1%), and more held layers by 0.06 eV (3.0%), where the percentages are of those energies' mean size. The clean slab has no moment in rev-vdW-DF2, but r²SCAN+rVV10 has a magnetic state that is 3 meV an atom lower, which isn't used.", "method": "Plane-wave PAW DFT in our DFT code. rev-vdW-DF2 made the structures and vibrations, from starts that learned potentials proposed, and r²SCAN+rVV10, optB88-vdW and RPBE are single points on those structures. optB88-vdW is close kin to rev-vdW-DF2, so their agreement shows little. RPBE has no dispersion, so it binds large fragments too weakly, to the slab and to each other. A star marks what is adsorbed. Energies are electronic, with no zero-point energy unless they say so. PET-MAD ran with D3 dispersion. The slab is Rh100, with its lowest 50 atoms held, in a cell of 1.57 nm² by 25 Å, with a dipole correction. Its k-mesh is 2×2 shifted for structures and 3×3 for energies, which are extrapolated from a Gaussian smearing of 0.2 eV. Each energy had a search for lower electronic states. rev-vdW-DF2's also tested for a magnet, and the other methods have spin only where it found one. In a bond or a structure the slab's atoms are marked (s) and the layer's (l), and z is from the slab's highest atom under the layer alone. Atoms count as bonded within 1.22 times the sum of their covalent radii plus 0.1 Å, and hollows of different stacking aren't told apart. Wavenumbers are with the slab held still, so by the reduced mass the stretch of a bond to one of its atoms is too low, by up to about half where that atom is much the lighter. The layer is held still too, so the stretch of a heavy atom's bond to one of its light atoms can be several times too low. The layer's copies are spectators, and whatever the equation names is added to them. Every structure has that same count, which stay whole on the slab but are arranged anew, and its energy is taken against the layer alone, as its own search arranged it, which needn't be the lowest way. What is added can squeeze the spectators into the rest of a small cell, which can cost more than on a wide face at this coverage. Only a metal atom that is added, bare or in a complex, may bond to spectators, and not if one of its ligands is their like. Any other bond to one counts as another species, and so as another step. Whether such a layer would form, or last at a process's temperature, isn't tested here. Each reactant and product is at its lowest found, in a cell of its own with the whole layer.", "the_layer_alone_in_rev-vdW-DF2": {"copies_by_their_bonds": {"C to 1 Rh (×3); O to 1 Rh; O to 2 Rh": 2}}, "search": "The learned potential PET-MAD began 18 scans and 40 guesses with the bonds half made, tried tops in 64 further arrangements of the spectators, and refined the lowest. DFT tried 3 of its lowest paths, and a lower one may exist. Moves between sites, of the spectators too, are taken to be faster than the step.", "known_errors": ["Against 15 barriers of small molecules on Ru, Rh, Ir and NiAl, derived from measurements (three are those of functionals that match molecular beams, one of them RPBE), the mean absolute error was 0.41 eV (46% of the mean size) in rev-vdW-DF2, 0.50 (55%) in r²SCAN+rVV10, 0.35 (39%) in optB88-vdW and 0.16 (18%) in RPBE. On average rev-vdW-DF2 put the 7 from the gas 0.56 eV (77%) too low, the 5 splittings on the surface 0.29 eV (31%) too low and the 3 recombinations 0.28 eV (22%) too high. In rev-vdW-DF2, 29 differences between them of over 0.2 eV (0.87 on average) were 58% off, and 86% had the right sign. So rev-vdW-DF2 missed our pass mark (0.2 eV and 25%, with differences under 50% off and 85% right in sign). RPBE met it. Trends between faces are barely tested. No measured case had a halogen, a precursor or a large ligand, or was on Mo or a silicide.", "That check is of clean faces. Among spectators only two values were checked, water's binding among O on Ru and CO's barrier to burning among O on Rh (with 0.44 of a layer, against the measured 0.5), and the mean absolute error was 0.18 eV (20% of the mean size) in rev-vdW-DF2, 0.33 (37%) in r²SCAN+rVV10, 0.18 (21%) in optB88-vdW and 0.27 (30%) in RPBE. These are too few for a pass.", "A lower arrangement may exist. A fragment that is no step's reactant has seldom had such a start.", "Of 161 random states and tops on covered faces, a search twice as long from another seed found one lower by over 0.1 eV for 29 (18%), by 1.12 eV at most, and only a higher one for 25. It found one for 1 of the 2 that had none.", "In 14 random cases with no spin in the narrower cells, VASP's r²SCAN+rVV10 gave the saddles' heights over their two ends within 0.008 eV of this program's on average (1.0% of their mean size), and 0.04 eV at worst."], "outcome": "The top is a saddle that was converged on DFT's forces, with a negative curvature along its mode. DFT relaxations from its two sides gave the structures before and after it. Those could stop at 0.05 eV/Å, so either may be a shelf and no true minimum.", "top_above_the_reactants_eV": {"covered": {"rev-vdW-DF2": 0.62, "r²SCAN+rVV10": 0.71, "optB88-vdW": 0.57, "RPBE": 0.59, "range": "0.14 eV, 22% of their mean size (0.14 eV without RPBE)"}, "clean": {"rev-vdW-DF2": 0.38, "r²SCAN+rVV10": 0.48, "optB88-vdW": 0.33, "RPBE": 0.33}}, "top_above_the_free_molecule_eV": {"covered": {"rev-vdW-DF2": -1.58, "r²SCAN+rVV10": -1.76, "optB88-vdW": -1.73, "RPBE": -0.24, "range": "1.52 eV, 115% of their mean size (0.18 eV without RPBE)", "signs": "agree"}, "clean": {"rev-vdW-DF2": -1.32, "r²SCAN+rVV10": -1.5, "optB88-vdW": -1.4, "RPBE": -0.03}}, "rise_of_the_top_from_the_clean_face_eV": {"rev-vdW-DF2": -0.25, "r²SCAN+rVV10": -0.25, "optB88-vdW": -0.33, "RPBE": -0.21, "range": "0.12 eV, 46% of their mean size (0.08 eV without RPBE)", "signs": "agree"}, "rates": {"about": "By transition-state theory, at kT/h over the highest in free energy of the top and the two sides, with no tunnelling, diffusion or count of equivalent paths. Where two fragments meet, a constant is per site, and is to be multiplied by both coverages. The adsorbate's atoms vibrate harmonically on a rigid slab, with imaginary modes and those under 50 cm⁻¹ raised to that, which understates the entropy of what is loosely bound. They leave out the layer's own vibrations and the entropy of its arrangements. The products apart have no energy here, so no rise to them is counted.", "°C": [200, 300, 400], "forward": {"rev-vdW-DF2_zero_point_change_to_the_top_eV": -0.17, "rev-vdW-DF2_prefactor_over_the_top_at_300_°C_per_s": "4.5e+13", "log10_rate_constant_per_s": {"rev-vdW-DF2": [8.7, 9.7, 10.4], "r²SCAN+rVV10": [7.8, 8.9, 9.8], "optB88-vdW": [9.3, 10.1, 10.8], "RPBE": [9.0, 9.9, 10.6], "range": [1.5, 1.2, 1.0], "range_without_RPBE": [1.5, 1.2, 1.0]}}, "from_the_gas": {"about": "Of an ideal gas that is trapped at every collision, and then either leaves or takes this step, on 15 sites a nm². It assumes a free way to where the path begins, which may be a ready hole in the layer, so the real chance may be orders of magnitude lower.", "collisions_per_site_and_s_at_10_Pa": [10000.0, 9500.0, 8700.0], "log10_chance_per_collision_if_the_way_in_is_free": {"rev-vdW-DF2": [0.0, 0.0, 0.0], "r²SCAN+rVV10": [0.0, 0.0, 0.0], "optB88-vdW": [0.0, 0.0, 0.0], "RPBE": [-1.4, -1.8, -2.0], "range": [1.4, 1.8, 2.0], "range_without_RPBE": [0.0, 0.0, 0.0]}}}, "in_rev-vdW-DF2": {"apart": {"(CH3)2NNH2*": "N to 1 Rh (×2)", "NH2*": "N to 2 Rh"}, "along_the_path": {"before": {"eV_against_the_top_on_the_structures_mesh": -0.63, "parting_N5–N10_Å": 1.49, "bonded": "N to 1 Rh (×2)"}, "top": {"eV_against_the_top_on_the_structures_mesh": 0.0, "parting_N5–N10_Å": 2.55, "bonded": "N to 1 Rh (×2)"}, "after": {"eV_against_the_top_on_the_structures_mesh": -0.87, "parting_N5–N10_Å": 4.07, "bonded": "N to 1 Rh; N to 2 Rh"}}, "at_the_top": {"bonds_to_the_slab_Å": {"N5–Rh(s)": [1.94], "N10–Rh(s)": [1.93]}, "own_bonds_Å": {"C1–N5": 1.45, "N5–C6": 1.45}, "bader_charge_e": -0.07, "bader_charges_e": {"C1": 0.32, "N5": -0.83, "C6": 0.33, "N10": -0.91}, "work_function_eV": {"the_layer_alone": 5.93, "with_it": 5.34}, "wavenumbers_cm-1": "119i 64 97 138 157 184 237 265 277 308 363 465 530 555 737 898 992 1028 1050 1144 1182 1364 1378 1388 1396 1411 1417 1455 2870 2892 2927 2953 2958 2973 3337 3483", "to_the_nearest_spectators_Å": ["H11–F(l) 2.16", "H12–O(l) 2.39"], "structure_Å": "C1 0.00 0.00 2.72; H2 0.61 0.73 2.16; H3 0.64 -0.87 2.95; H4 -0.32 0.45 3.68; N5 -1.15 -0.43 1.95; C6 -2.16 -1.09 2.75; H7 -3.13 -1.10 2.23; H8 -1.88 -2.14 2.94; H9 -2.28 -0.58 3.72; N10 -2.48 1.74 1.78; H11 -1.81 2.28 2.34; H12 -3.37 1.58 2.27; Rh(s) -1.07 -0.59 0.02; Rh(s) -2.41 1.72 -0.14; F(l) -1.43 4.38 2.65; O(l) -5.67 1.18 1.77"}}, "notes": ["Some of the clean face's values are from a cell of another width."], "doubts": ["The barrier to getting through the layer from the gas has no estimate here, and may be what limits this step."], "run_times": ["a search for a fragment's layers with the learned potential PET-MAD (184 atoms): 4,902 s on 16 vCPUs (AMD EPYC).", "anneals by molecular dynamics, and relaxations with a learned potential, and not DFT (128 atoms): 99 s on one shared H100.", "relaxations with a learned potential, and not DFT (128 atoms): 2 s on one shared H100.", "rev-vdW-DF2 relaxation of a slab in our DFT code, 4 runs (128 atoms): 282 to 428 s each on 16 vCPUs (AMD EPYC).", "rev-vdW-DF2 single point on a slab in our DFT code, with a search for lower electronic states, 4 runs (128 to 140 atoms): 104 to 2,424 s each on 16 vCPUs (AMD EPYC, Intel Xeon).", "a search for a fragment's poses with the learned potential PET-MAD (112 atoms): 608 s on 16 vCPUs (AMD EPYC).", "a search for a step's saddles with the learned potential PET-MAD, 2 runs (112 to 140 atoms): 970 to 1,570 s each on 16 vCPUs (Intel Xeon).", "a search for a fragment's poses among spectators with the learned potential PET-MAD (140 atoms): 682 s on 16 vCPUs (Intel Xeon).", "rev-vdW-DF2 search for a saddle and its ends in our DFT code, with the learned potential PET-MAD choosing the steps (140 atoms): 4,988 s on 16 vCPUs (Intel Xeon).", "r²SCAN+rVV10 single point on a slab in our DFT code, with a search for lower electronic states, 2 runs (128 to 140 atoms): 762 to 1,081 s each on 16 vCPUs (Intel Xeon).", "optB88-vdW single point on a slab in our DFT code, with a search for lower electronic states, 2 runs (128 to 140 atoms): 166 to 548 s each on 16 vCPUs (AMD EPYC, Intel Xeon).", "RPBE single point on a slab in our DFT code, with a search for lower electronic states, 2 runs (128 to 140 atoms): 91 to 146 s each on 16 vCPUs (AMD EPYC, Intel Xeon).", "rev-vdW-DF2 force constants of an adsorbate by finite differences in our DFT code, 2 runs (140 atoms): 1,886 to 3,589 s each on 16 vCPUs (Intel Xeon)."]}